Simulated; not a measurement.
{"formula": "Ca2MnIr3Ga4", "space_group": "P-4m2", "property": "altermagnetism and spin splitting", "method": {"name": "r²SCAN", "program": "dft", "known_error": "Its classing of a given order agreed with a second analysis for all 137 antiferromagnets in our tests, so it is as sure as the calculated order and structure."}, "notes": ["In the calculated order, spins are opposed in half of the Mn–Mn pairs at 4.07 Å and in all at 5.75 Å. The real crystal's pattern can be another.", "The values leave out spin–orbit coupling.", "The remaining notes are on the crystal's structure and ground state.", "r²SCAN can give a metal moments that are too large, or that the real one lacks, and can choose the wrong order."], "caution": "The crystal's structure or ground state is in some doubt; see the notes after the results.", "structure": {"cell": {"a": 4.069, "c": 10.99}, "sites": [["Ca", "2g", 0, 0.5, 0.2585], ["Mn", "1a", 0, 0, 0], ["Ir", "1b", 0.5, 0.5, 0], ["Ir", "2g", 0, 0.5, 0.6343], ["Ga", "1c", 0.5, 0.5, 0.5], ["Ga", "1d", 0, 0, 0.5], ["Ga", "2g", 0, 0.5, 0.8604]], "relaxed_in": "r²SCAN", "starting_structure": "a calculated one from the Alexandria database"}, "values": {"is_altermagnet": false, "largest_spin_moment_within_a_sphere_μB": 3.8}, "ground_state": {"method": "r²SCAN", "program": "dft", "energy_above_hull_meV_per_atom": 59, "magnetic_order": "antiferromagnetic"}, "notes_on_the_results": {"notes": ["It isn't an altermagnet, since a translation takes one spin's atoms to the other's, which makes the two spins' bands the same at every k-point. None of the orders that were searched is one.", "The remaining notes are on the crystal's structure and ground state.", "In its magnetic order, a distortion strains the crystal by up to 0.6%, which is averaged out in the structure that is given."]}}